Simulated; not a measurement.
{"material": "A free film of α-PbO₂-type (Pbcn) TiO2 with (100) faces, 6 layers of cations thick, at its crystal's own lattice, with 3 × (H2O taken up) on each face of the cell", "series": ["A free film of α-PbO₂-type (Pbcn) TiO2 with (100) faces, 6 layers of cations thick, at its crystal's own lattice, with both faces ended alike. What changes is the ending.", "A free film of α-PbO₂-type (Pbcn) TiO2 with (100) faces, 6 layers of cations thick, at its crystal's own lattice, with n × (H2O taken up) on each face of the cell. What changes is the number n.", "A free film of a compound in the phase α-PbO₂-type (Pbcn) with (100) faces, 6 layers of cations thick, at its crystal's own lattice, with 3 × (H2O taken up) on each face of the cell. What changes is the compound."], "method": "Plane-wave PAW DFT in VASP 6.6.1, with static nuclei and a 600 eV cutoff, on a neutral periodic film of Ti12O30H12 with 14 Å of vacuum and a dipole correction. It was cut from the crystal's r²SCAN+rVV10 structure (indexed on a cell of 4.535, 5.497 and 4.885 Å at 90.0°, 90.0° and 90.0°), with a face of 4.885 × 5.497 Å at 90.0°. Energies are on a 2×2 k-mesh that is shifted off Γ. Levels are on a 4×2 one with Γ, which can miss a band's edge, and so are HSE06's energies, as differences from r²SCAN+rVV10's. One-shot HSE06 is HSE06's energy and levels on r²SCAN+rVV10's orbitals, without self-consistency. There is no vibrational energy, substrate or electrode. The learned potential PET-MAD, with an electrostatic term of ours, relaxed 860 arrangements of a face on 2 cuts of the crystal, with the inside held, and then 64 whole films. It also relaxed 2 starts made from the forms that like films take at another thickness or strain, in a smaller cell or in a like compound. With steps from PET-MAD, r²SCAN+rVV10 relaxed 5 structures, and this is the lowest that keeps the phase. The others ended +0.15, +0.78, +0.79 and +0.79 eV from it. No larger cell was searched, and no other phase unless this film or a like one fell into it. Every atom was free, with no symmetry. The other functionals' values are single points on that structure and on its crystal's. By our own marks, a film keeps its phase if at most a twentieth of its middle layers' bonds break, as few are new, and as vectors they lie within 0.35 Å of the crystal's on average. A bond that moves by over 1.2 Å counts as broken.", "known_errors": ["r²SCAN+rVV10's adsorption energies of water, with no vibrations, against 10 heats measured on oxides' powders: 39% off on average (our mark is 25%), and 10 are too large in size; the changes between them are 59% off (mark 50%), and 26 of 33 go the right way. This missed our marks.", "r²SCAN+rVV10's adsorption energies of water and ammonia, with no vibrations, against 6 from thermal desorption off single faces of TiO2 and MgO: 24% off on average (our mark is 25%), and 5 are too large in size; the changes between them are 40% off (mark 50%), and 6 of 6 go the right way. This met our marks.", "r²SCAN+rVV10's surface energies with water, against 7 measured on powders: 62% off on average (our mark is 25%), and 0 are too large in size; the changes between them are 92% off (mark 50%), and 13 of 17 go the right way. This missed our marks.", "The crystals' ionisation energies in HSE06, one-shot or self-consistent, against 9 from photoemission on oxides and GaN: 7% off on average (our mark is 10%), and 3 are too large in size; the changes between them are 71% off (mark 50%), and 24 of 27 go the right way. This missed our marks.", "A search with twice the effort, from another seed, found a lower form, by over 0.02 J/m², in 3 of 34 films with an ending or moved ions that keep their phase. The largest gain was 0.09 J/m², or 8% of their mean surface energy.", "The records give the forms so found, but a film with no such start may have missed as much.", "With hydrogen on the faces, the levels depend on which of several nearly tied arrangements is lowest. In 33 of our first 94 watered films with several forms, those within 0.1 eV of each other differed by over 0.5 eV in the vacuum's step, and by up to 1.9 eV, or 30% of an ionisation energy.", "In PBEsol, Quantum ESPRESSO's energies for each area differ from VASP's by 1.1% on average, in 82 of our bare films.", "On average over the 83 of our bare TiO2 films that had both, one-shot HSE06 differs from self-consistent HSE06 by 1.2% in the energy for each area, -0.04 eV (-0.4%) in the ionisation energy and +0.40 eV (+10.1%) in the gap.", "All these functionals put the anatase, brookite and α-PbO₂-type crystals under rutile, but calorimetry has the first two 27 and 7 meV per cation over it (Ranade et al., 2002), so comparisons of TiO2's phases are biased against rutile."], "doubts": ["It was cut through a plane of cations, which left at least one face grooved or stepped, with its outer plane only partly filled. Its layers here are equal groups of cations in order of their heights as cut, and one may span two planes."], "thickness_at_the_crystal's_density_nm": 1.36, "r²SCAN+rVV10_phase": "Of the 42 bonds that its middle has as cut, it has broken 0, and it has made 0 new. As vectors they lie 0.03 Å from the crystal's. The coordination there is 5.6. So it keeps its phase.", "energies": {"about": "The film's energy over that of its crystal and the gases, for the area of its two faces, so it's their mean. The cell takes up 6 H2O, as free molecules at 0 K.", "surface_energy_J_per_m2": {"r²SCAN+rVV10": -0.639, "r²SCAN": -0.631, "PBEsol": -0.744, "LDA": -1.188, "one-shot HSE06": -0.474}, "the_compound's_usual_phase": "rutile (P4₂/mnm)", "the_film's_energy_over_that_phase's_crystal_and_the_gases_meV_per_cation": {"r²SCAN+rVV10": -205.0, "r²SCAN": -195.6, "PBEsol": -230.7, "LDA": -360.2, "one-shot HSE06": -141.0}, "its_own_crystal's_part_of_that_meV_per_cation": {"r²SCAN+rVV10": -26.6, "r²SCAN": -19.5, "PBEsol": -23.0, "LDA": -28.2, "one-shot HSE06": -8.7}, "coverage": "11.17 × (H2O taken up) per nm²", "energy_of_the_change_from_the_bare_film_eV": {"for": "each (H2O taken up)", "r²SCAN+rVV10": -1.321, "r²SCAN": -1.178, "PBEsol": -1.141, "LDA": -1.508, "one-shot HSE06": -0.981, "methods_agree_on_the_sign": "yes"}}, "r²SCAN+rVV10_stress": {"about": "The film's stress beyond its crystal's, as the mean of its two faces. It's positive where a face would shrink, and x is along the cell's first axis.", "surface_stress_N_per_m": {"xx": -0.06, "yy": -0.8, "xy": -0.19}}, "levels_eV": {"the_top's_vacuum_over_the_bottom's": {"r²SCAN+rVV10": 0.0, "r²SCAN": 0.0, "PBEsol": 0.0, "LDA": 0.0}, "about_the_edges": "Against the vacuum beside each face. The film's own edges are its last filled and first empty levels, wherever in the film they lie. The crystal's edges are those of the bulk, placed by the mean potential at the middle layers' cations, so they leave out surface states and confinement.", "the_film's_own_edges": {"r²SCAN+rVV10": {"top": {"ionisation_energy": 6.36, "electron_affinity": 3.17}, "bottom": {"ionisation_energy": 6.36, "electron_affinity": 3.17}, "gap": 3.19}, "one-shot HSE06": {"top": {"ionisation_energy": 7.07, "electron_affinity": 2.29}, "bottom": {"ionisation_energy": 7.07, "electron_affinity": 2.29}, "gap": 4.78}}, "the_crystal's_edges": {"r²SCAN+rVV10": {"top": {"ionisation_energy": 6.33, "electron_affinity": 3.27}, "bottom": {"ionisation_energy": 6.33, "electron_affinity": 3.27}, "gap": 3.05}, "one-shot HSE06": {"top": {"ionisation_energy": 6.99, "electron_affinity": 2.4}, "bottom": {"ionisation_energy": 6.99, "electron_affinity": 2.4}, "gap": 4.59}}, "change_in_the_crystal's_ionisation_energy_from_the_bare_film_as_the_faces'_mean": {"r²SCAN+rVV10": -1.84, "one-shot HSE06": -1.84, "methods_agree_on_the_sign": "yes"}}, "r²SCAN+rVV10_structure": {"about": "Coordinations are Hoppe's effective ones, with their weighted bond lengths. An anion's charge is Bader's, with its hydrogens'. A face's anions are those down to 1.2 Å under its outer layer of cations.", "space_group_within_0.05_A": "P-1", "its_cut_leaves_two_like_faces": true, "the_crystal": {"coordination": 5.6, "bond_A": 1.941, "bader_charge_e": 2.35, "anions": ["8 O on 3 cations at 1.97 Å, -1.18 e"]}, "layers_of_cations_from_the_top": {"coordination": [4.9, 5.5, 5.6, 5.6, 5.5, 4.9], "bond_A": [1.91, 1.936, 1.941, 1.941, 1.936, 1.91], "bader_charge_e": [2.33, 2.35, 2.35, 2.35, 2.35, 2.33]}, "each_face's_anions_and_any_foreign_ones_inside": {"top": ["2 O on 2 cations at 1.83 Å, -1.09 e", "1 O on 3 cations at 1.97 Å, -1.18 e", "1 OH on 1 cation at 1.96 Å, -0.64 e", "1 OH on 2 cations at 2.06 Å, -0.63 e", "2 OH2 on 1 cation at 2.26 Å, +0.00 e"], "bottom": ["2 O on 2 cations at 1.83 Å, -1.09 e", "1 O on 3 cations at 1.97 Å, -1.18 e", "1 OH on 1 cation at 1.96 Å, -0.64 e", "1 OH on 2 cations at 2.06 Å, -0.63 e", "2 OH2 on 1 cation at 2.26 Å, +0.00 e"]}, "cell_A": [[4.885, 0.0, 0.0], [0.0, 5.497, 0.0], [0.0, 0.0, 32.0]], "fractional_positions": {"H": "0.0492 0.8354 0.7809; 0.4535 0.2331 0.7582; 0.6626 0.0115 0.7555; 0.6499 0.6409 0.7524; 0.5267 0.4786 0.7176; 0.6956 0.2316 0.6761; 0.3041 0.7684 0.3238; 0.4731 0.5214 0.2824; 0.3499 0.3591 0.2476; 0.3373 0.9885 0.2445; 0.5464 0.7669 0.2418; 0.9506 0.1647 0.2191", "O": "0.4660 0.0558 0.7574; 0.9623 0.8372 0.7539; 0.4752 0.5635 0.7447; 0.1087 0.1207 0.6820; 0.5797 0.8631 0.6806; 0.0851 0.6160 0.6750; 0.5858 0.3795 0.6743; 0.9175 0.3789 0.6093; 0.4185 0.6151 0.6092; 0.4210 0.1164 0.6037; 0.9226 0.8846 0.6037; 0.5817 0.8822 0.5386; 0.0813 0.1173 0.5383; 0.0805 0.6167 0.5326; 0.5807 0.3816 0.5323; 0.4191 0.6185 0.4677; 0.9193 0.3835 0.4674; 0.9185 0.8829 0.4617; 0.4181 0.1180 0.4614; 0.0771 0.1155 0.3963; 0.5788 0.8837 0.3963; 0.5813 0.3850 0.3908; 0.0822 0.6212 0.3907; 0.4140 0.6206 0.3257; 0.9147 0.3841 0.3250; 0.4201 0.1370 0.3194; 0.8911 0.8793 0.3180; 0.5246 0.4365 0.2553; 0.0376 0.1628 0.2461; 0.5338 0.9442 0.2426", "Ti": "0.2330 0.8569 0.7088; 0.7487 0.6802 0.6430; 0.2391 0.3252 0.6403; 0.2488 0.8220 0.5715; 0.7485 0.1714 0.5701; 0.7509 0.6754 0.5001; 0.2489 0.3248 0.4999; 0.2512 0.8287 0.4299; 0.7509 0.1781 0.4285; 0.7606 0.6749 0.3597; 0.2510 0.3198 0.3570; 0.7668 0.1431 0.2912"}}, "notes_on_the_results": {"doubts": ["It lies on another cut of the crystal than the one that breaks the fewest bonds, on which it ended higher or left its phase. Like films may lie on either cut, and a difference between them can be mainly due to that.", "The bare film that its change counts from lies on another cut of the crystal, so that change includes rearranging the film from one cut to the other."]}, "run_times": ["a crystal's r²SCAN+rVV10 relaxation in VASP, with steps from PET-MAD (12 atoms): 394 s on 16 vCPUs (AMD EPYC).", "a search of the faces with the learned potential PET-MAD, 6 runs (36 to 54 atoms): 149 to 380 s each on 16 vCPUs (AMD EPYC, Intel Xeon).", "a film's r²SCAN+rVV10 relaxation in VASP, with steps from PET-MAD, 6 runs (36 to 54 atoms): 719 to 1,471 s each on 16 vCPUs (AMD EPYC, Intel Xeon).", "relaxations with the learned potential PET-MAD, 3 runs (54 atoms): 33 to 39 s each on 8 vCPUs (AMD EPYC, Intel Xeon).", "a film's single points in VASP, in r²SCAN+rVV10, r²SCAN, PBEsol and the LDA, with Bader's charges by critic2, 2 runs (36 to 54 atoms): 712 to 1,234 s each on 16 vCPUs (AMD EPYC).", "a film's one-shot HSE06 single point in VASP, after one in r²SCAN+rVV10, 2 runs (36 to 54 atoms): 1,075 to 1,634 s each on 16 vCPUs (AMD EPYC, Intel Xeon).", "a crystal's single points in VASP, in r²SCAN+rVV10, r²SCAN, PBEsol and the LDA, with Bader's charges by critic2, 2 runs (6 to 12 atoms): 170 to 208 s each on 8 vCPUs (AMD EPYC).", "a crystal's one-shot HSE06 single point in VASP, after one in r²SCAN+rVV10, 2 runs (6 to 12 atoms): 259 to 351 s each on 8 vCPUs (AMD EPYC).", "a crystal's single points in VASP, in r²SCAN+rVV10, r²SCAN, PBEsol and the LDA, with Bader's charges by critic2 (12 atoms): 270 s on 16 vCPUs (AMD EPYC).", "a crystal's one-shot HSE06 single point in VASP, after one in r²SCAN+rVV10 (12 atoms): 201 s on 16 vCPUs (Intel Xeon).", "a crystal's r²SCAN+rVV10 relaxation in VASP, with steps from PET-MAD (6 atoms): 218 s on 8 vCPUs (AMD EPYC).", "a molecule's r²SCAN+rVV10 relaxation in VASP, and its single points in the other functionals (3 atoms): 457 s on 16 vCPUs (AMD EPYC)."]}